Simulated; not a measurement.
{"formula": "VZn15", "space_group": "P-6m2", "property": "relaxed structure and formation energy", "method": {"name": "r²SCAN", "program": "dft", "known_error": "On magnetic metals in our tests, it missed measured formation enthalpies by 0.08 eV per atom and volumes by 2% on average. Its competing phases and elements may have used any of our builds. Put on one zero, their energies agreed within 0.13 meV per atom in nine of ten, but about one magnetic run in fifty ended in another state."}, "notes": ["A learned potential took the relaxation's first steps, and DFT finished it. No distortion of lower symmetry was looked for, except any that an order of spins or orbitals brings, so the crystal may be unstable against one.", "The hull is built from a list of measured and predicted phases of these elements, in the same method. Most of those were relaxed by a learned potential and then loosely by DFT, which in a few left the potential's cell as it was.", "In our tests the cohesive energies of 22 transition metals missed by 0.4 eV per atom on average, and a compound carries its elements' errors in proportion.", "The states at the Fermi level are averaged over about 0.1 eV.", "A label such as Zn1 counts that element's sites, in the structure's order.", "The formation energy is relative to bcc V and hcp Zn.", "Our list of phases has no other structure of this formula, so none was compared.", "r²SCAN can give a metal moments that are too large, or that the real one lacks, and can choose the wrong order."], "caution": "Some of these results are doubtful; see the notes after them.", "values": {"formation_energy_eV_per_atom": -0.006, "energy_above_hull_meV_per_atom": 21, "cohesive_energy_eV_per_atom": 1.68, "band_gap_eV": 0.0, "states_at_fermi_level_per_eV_per_atom": 0.26, "unenhanced_sommerfeld_coefficient_mJ_per_K2_per_mol_of_atoms": 0.62, "density_g_per_cm3": 7.54, "volume_Å3_per_atom": 14.21, "magnetic_order": "antiferromagnetic", "kind_of_order_is_decided_in_this_method": true, "net_moment_μB_per_formula_unit": 0.0, "dimensions_of_bonding": 3, "is_polar": false, "nearest_neighbours_Å": {"Zn–Zn": 2.66, "V–Zn": 2.68}, "neighbours": {"V": "12 Zn (6 at 2.68 and 6 at 2.76 Å) [anticuboctahedron]", "Zn1": "12 Zn (6 at 2.66 and 6 at 2.76 Å) [anticuboctahedron]", "Zn2": "12 Zn (3 at 2.67, 3 at 2.69 and 6 at 2.76 Å) [anticuboctahedron]", "Zn3": "10 Zn (6 at 2.69, 2 at 2.73 and 2 at 2.79 Å) and 2 V at 2.76 Å [anticuboctahedron]", "Zn4": "12 Zn at 2.67 to 2.77 Å [anticuboctahedron]", "Zn5": "11 Zn at 2.66 to 2.77 Å and 1 V at 2.68 Å [anticuboctahedron]"}, "lowest_mixture_of_other_formulas": [{"formula": "Zn", "share_of_atoms": 0.75}, {"formula": "VZn3", "space_group": "Pm-3m", "share_of_atoms": 0.25, "formation_energy_eV_per_atom": -0.106, "structure_is_from": "the Materials Project"}], "energy_above_that_mixture_meV_per_atom": 21}, "structure": {"cell": {"a": 5.522, "c": 8.606}, "sites": [["V", "1a", 0, 0, 0], ["Zn", "1b", 0, 0, 0.5], ["Zn", "2h", "1/3", "2/3", 0.2502], ["Zn", "3j", 0.5016, 0.4984, 0], ["Zn", "3k", 0.4996, 0.5004, 0.5], ["Zn", "6n", 0.8341, 0.1659, 0.2516]], "relaxed_in": "r²SCAN", "before_relaxation": {"source": "a calculated one from the Alexandria database", "space_group": "P-6m2", "cell": {"a": 5.581, "c": 8.8}, "sites": [["V", "1a", 0, 0, 0], ["Zn", "1b", 0, 0, 0.5], ["Zn", "2h", "1/3", "2/3", 0.25], ["Zn", "3j", 0.5006, 0.4994, 0], ["Zn", "3k", 0.5004, 0.4996, 0.5], ["Zn", "6n", 0.8356, 0.1644, 0.2469]]}}, "notes_on_the_results": {"notes": ["The relaxed crystal is itself among the listed phases, one from Alexandria.", "A non-collinear magnetic order, of which none was calculated, is likely to be lower.", "In its magnetic order, a distortion strains the crystal by up to 0.5% and shifts atoms by up to 0.02 Å, which is averaged out in the structure that is given."]}, "run_times": {"relaxation_and_ground_state": ["The learned potential PET-OMat, first guess at the structure, which DFT may not use (16 atoms): 9 s on 4 vCPUs (Intel Xeon).", "r²SCAN single point, 5 runs: from 18 s (16 atoms, 196 k-points, light settings) to 90 s (32 atoms, 96 k-points, spin-polarised, light settings) on 4 vCPUs, summing to 3.0 min.", "r²SCAN single point, 4 runs (spin-polarised): from 17 s (32 atoms, 98 k-points, light settings) to 43 s (16 atoms, 1,152 k-points) on 16 vCPUs (AMD EPYC), summing to 1.8 min.", "r²SCAN single point (32 atoms, 480 k-points, spin-polarised): 9 s on one H100 GPU.", "r²SCAN relaxation (16 atoms, 245 k-points, spin-polarised, 6 steps): 4 s on one H100 GPU.", "r²SCAN relaxation, 2 runs (spin-polarised): 43 s (32 atoms, 96 k-points, 5 steps) and 1.8 min (16 atoms, 1,152 k-points, 4 steps) on 16 vCPUs.", "r²SCAN single point with band energies (32 atoms, 480 k-points, bands at 108 k-points, spin-polarised): 4.5 min on 16 vCPUs (AMD EPYC).", "Together these used 2.5 vCPU-hours and 13 s of an H100."]}}